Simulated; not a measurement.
{"formula": "Ag2GeSiSe4", "space_group": "Pmn2_1", "property": "spin–orbit splittings at the band edges", "method": {"name": "r²SCAN with spin–orbit coupling", "program": "dft", "known_error": "In our tests on 11 semiconductors with no atom heavier than tellurium, r²SCAN's split-off energies were typically 5% under the measured ones (in Carrier and Wei, arXiv:cond-mat/0403409), while its gaps are usually too narrow, and its spin splittings have had only one test against measurement (Sakano et al., arXiv:1205.3005)."}, "notes": ["The bands, and so the gap, were made self-consistent with spin–orbit coupling, with no atom moved.", "Coordinates of k are in the reciprocal axes of the conventional cell.", "The remaining notes are on the crystal's structure and ground state.", "r²SCAN+rVV10 puts Cu's and Ag's filled d levels too high, so such a compound's gap is typically 0.6 to 1.1 eV too narrow, and can close."], "structure": {"cell": {"a": 9.203, "b": 6.712, "c": 6.356}, "sites": [["Ag", "4b", 0.253, 0.2, 0], ["Ge", "2a", 0, 0.2827, 0.4635], ["Si", "2a", 0, 0.6548, 0.9952], ["Se", "2a", 0, 0.3349, 0.8665], ["Se", "2a", 0, 0.6455, 0.3615], ["Se", "4b", 0.2101, 0.8092, 0.9084]], "relaxed_in": "r²SCAN+rVV10", "starting_structure": "a calculated one from the Alexandria database"}, "values": {"r²SCAN_gap_without_the_coupling_eV": 1.52, "r²SCAN_gap_with_the_coupling_eV": 1.49, "valence_top_at": "near k = (0.46, 0.5, 0)", "conduction_bottom_at": "near k = (0, 0.5, 0.4)", "valence_spin_splitting_meV": 46, "valence_spin_splitting_coefficient_α_eV_Å": 1.1, "conduction_spin_splitting_meV": 0}, "ground_state": {"method": "r²SCAN+rVV10", "program": "dft", "energy_above_hull_meV_per_atom": 54, "magnetic_order": "none"}, "notes_on_the_results": {"notes": ["Without the coupling, neither edge is a threefold level that lies clear of the other bands, so no split-off energy is given.", "Spins at the valence edge: the band's two branches lie 46 meV apart. The edge lies 0.028 Å⁻¹ from the zone-boundary point k = (0.5, 0.5, 0), where time reversal makes them meet, and 14 meV higher than the band there. Near that point they part by 2αk, with a linear coefficient α of 1.14 eV Å along [1 0 0] and next to nothing across it. The spins keep mostly to one axis, along [0 1 0]. Their component along it makes up 100% of their squared length, with each direction of k weighted by its splitting squared. Rashba's pattern makes up 50% of the spins' squared length, with the same weights.", "Spins at the conduction edge: the band's two branches lie within 1 meV of each other. The edge lies 0.103 Å⁻¹ from the zone-boundary point k = (0, 0.5, 0.5), where time reversal makes them meet, and 121 meV lower than the band there. That is more than the splitting, so the edge has been moved by something else, and no linear coefficient describes it."]}, "run_times": {"this_property": ["r²SCAN single point, 2 runs (16 atoms): 17 s (24 k-points) and 37 s (96 k-points) on 4 vCPUs (AMD EPYC).", "r²SCAN single point with band energies, 3 runs (16 atoms, 24 k-points): from 17 s (bands at 52 k-points) to 29 s (bands at 87 k-points) on 16 vCPUs (AMD EPYC), summing to 70 s.", "r²SCAN+SOC single point with band energies (16 atoms, 24 k-points, with a search for the band edges over many further k-points): 2.2 min on 16 vCPUs (AMD EPYC).", "Together these used 57 vCPU-minutes."]}}